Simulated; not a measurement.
{"formula": "Sr2SeCl2", "space_group": "R-3m", "property": "band gap", "method": {"name": "HSE06, without phonons or spin–orbit coupling, but for the values that name the coupling", "program": "dft", "known_error": "In our tests on crystals other than halides to which it gave 4 to 6 eV, HSE06 missed 14 measured band gaps by 0.4 eV on average, nearly always too narrow, and 28 edges of absorption by as much, either way."}, "notes": ["The change that spin–orbit coupling makes to the gap is from HSE06 made self-consistent with it.", "Coordinates of k are in the reciprocal axes of the conventional cell."], "caution": "The crystal's structure or ground state is in some doubt; see the notes after the results.", "values": {"band_gap_eV": 4.44, "gap_type": "indirect", "valence_top_at": "Γ", "conduction_bottom_at": "zone-boundary point k = (0, 0.5, 1)", "least_direct_gap_eV": 4.74, "least_direct_gap_at": "Γ", "band_gap_with_spin_orbit_eV": 4.32, "least_direct_gap_with_spin_orbit_eV": 4.61}, "structure": {"cell": {"a": 4.411, "c": 27.538}, "sites": [["Sr", "6c", 0, 0, 0.3991], ["Se", "3a", 0, 0, 0], ["Cl", "6c", 0, 0, 0.2175]], "relaxed_in": "r²SCAN+rVV10", "starting_structure": "a calculated one from the Alexandria database"}, "ground_state": {"method": "r²SCAN+rVV10", "program": "dft", "energy_above_hull_meV_per_atom": 67, "band_gap_eV": 3.86, "magnetic_order": "none"}, "notes_on_the_results": {"notes": ["The remaining notes are on the crystal's structure and ground state.", "Another structure of this formula, one from Alexandria in space group P-3m1, lies 32 meV per atom below the crystal."]}, "run_times": {"this_property": ["HSE06 single point with band energies (5 atoms, 49 k-points, bands at 3 k-points): 9 s on 16 vCPUs (Intel Xeon).", "r²SCAN+SOC single point with band energies (5 atoms, 49 k-points, with a search for the band edges over many further k-points): 8 s on 16 vCPUs (Intel Xeon).", "HSE06+SOC single point with band energies (5 atoms, 49 k-points, bands at 1 k-point): 52 s on 16 vCPUs (Intel Xeon).", "r²SCAN single point, 2 runs (5 atoms): 3 s (50 k-points) and 11 s (338 k-points) on 4 vCPUs.", "r²SCAN single point with band energies, 2 runs (5 atoms, 50 k-points): 5 s (bands at 13 k-points) and 8 s (bands at 49 k-points) on 4 vCPUs (Intel Xeon).", "Together these used 20 vCPU-minutes."]}}